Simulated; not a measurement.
{"formula": "BaZrO3", "space_group": "Pm-3m", "property": "point defect", "of": {"defect": "K on Ba's site"}, "method": {"name": "r²SCAN supercell at one k-point, searched from several starting structures in PBEsol, corrected for its size, and set against HSE06's band edges", "program": "VASP 6.6.1, with our DFT code for the band edges and the permittivity, and pydefect 0.10.1 for the correction", "known_error": "Twenty-four acceptors' levels were 0.26 eV from measured ones on average, and mostly too deep; formation energies were 0.5 eV off for Schottky and Frenkel pairs, nearly all in halides, and a like calculation of neutral oxygen vacancies was 0.8 eV off."}, "notes": ["Charges from +1 to −1 were calculated, in a supercell of 60 atoms whose images lie 10.3 Å apart. There, at one mean-value k-point, away from Γ, VASP relaxed seven defect structures with PBEsol, and then, with r²SCAN, the best at each charge that the defect held. A relaxation stops, often at its first step in the second functional, once it is predicted to gain under 4 meV more in the first or 8 meV in the second, and that gain is counted. One that runs out of steps may have up to 50 meV left. The size correction (after Kumagai and Oba) uses a static permittivity of 54.", "The remaining notes are on the crystal's structure and ground state.", "The gap in r²SCAN is typically 20 to 30% too narrow, by our tests."], "caution": "Some of these results are doubtful; see the notes after them.", "values": {"host_band_gap_eV": 4.69, "stable_charges": [-1], "further_charges_may_be_stable": true, "transition_levels": [], "formation_energy_with_fermi_level_at_valence_band_top_eV": {"-1": 1.64}, "formation_energy_with_fermi_level_in_mid_gap_eV": -0.7, "growth_for_these_energies": {"favours_the_defect": "most", "chemical_potentials_from_elements_at_0_K_eV": {"K": -1.73, "Ba": -5.3}, "in_equilibrium_with": ["O₂ gas at 1000 K and 1 bar", "solid K₂ZrO₃ from the Materials Project", "solid K₄Zr₅O₁₂ from the Materials Project"]}}, "structure": {"cell": {"a": 4.205}, "sites": [["Ba", "1a", 0, 0, 0], ["Zr", "1b", 0.5, 0.5, 0.5], ["O", "3c", 0, 0.5, 0.5]], "relaxed_in": "r²SCAN", "starting_structure": "a measured one from the Crystallography Open Database"}, "ground_state": {"method": "r²SCAN", "program": "our DFT code", "energy_above_hull_meV_per_atom": 0, "magnetic_order": "none"}, "notes_on_the_results": {"notes": ["Aligned by the mean electrostatic potential, HSE06's valence-band top lies 0.72 eV below r²SCAN's, and its conduction-band bottom 0.28 eV above r²SCAN's, whose gap is 3.68 eV with the supercell's settings. Unless it is said below, a deep level stays put while those edges move, so its depth changes by that edge's shift.", "It isn't known whether the defect can turn positive.", "At a charge of −1, it has 12 O at 3.03 Å and 8 Zr at 3.62 Å, where Ba had 12 O at 2.97 Å and 8 Zr at 3.64 Å. At a charge of 0 the defect has the localised hole. 65% of its orbital is on one O, with 15% in all on two more O nearby. The first O's 2 bonds to Zr, of 2.09 Å, lengthen by 0.11 Å, its 3 bonds to Ba, of 2.91 to 2.98 Å, lengthen by between 0.01 and 0.12 Å, and its bond to K, of 3.03 Å, shortens by 0.06 Å. Farther out, two O at 2.95 Å move most, by 0.16 Å.", "At a charge of +1 it or the atoms near it can rearrange, but the best such structure that was found misses being stable by 0.09 eV where it comes nearest: it has 12 O at 2.64 to 3.22 Å, where Ba had 12 O at 2.97 Å, and 2 O atoms have moved 0.7 to 0.8 Å off their sites.", "The following capture's numbers are only for information, and aren't settled, since the energy of one of its two charges isn't. At a charge of 0 the defect can capture an electron from the conduction-band bottom, which frees 4.24 eV. The atoms then move, by 2.5 amu^½ Å in mass-weighted distance, and give 1.05 eV to phonons, so the emission peaks at 3.19 eV. Of that relaxation, 0.39 eV is the correction for the cell's size, mostly for the ions' polarisation beyond it. The motion and its forces are only those within the cell. By the forces that set off that motion, the phonons' mean energy is 51 meV, and so the Huang–Rhys factor is 21. That makes the band 0.54 eV wide at half its height in the cold, and 0.63 eV at 300 K. The two states' parabolas cross 2.4 eV up, which is the classical barrier to capture without light. Any error in HSE06's gap passes into these energies.", "A hole traps itself beside it by 0.45 eV, and in the perfect crystal by 0.35 eV, so the defect hardly binds it, and the energy and levels at a charge of 0 aren't counted.", "These numbers aren't settled, and are only for information. With the Fermi level at the valence-band top, the formation energy came out at 1.28 eV at a charge of +1 and 1.20 eV at 0. A localised carrier's energy is from an orbital of the distorted cell without it, and moves with its band edge from r²SCAN to HSE06. Counted from the valence-band top, the runs put the level (0/−1) at 0.45 eV.", "O₂ is taken as no richer than at 1000 K and 1 bar, and all else is at 0 K. With the Fermi level less than 3.05 eV below the conduction-band bottom its energy is below zero, so it would form until it had pushed the Fermi level back.", "Only the nearest neighbours are listed, so longer bonds may be left out. HSE06 often makes so wide a gap too narrow, by a few tenths of an eV or, in the widest, by over 2 eV, so levels may lie further from one edge or both than is given, and one just inside the true gap may be missed. The edges' error also passes into the formation energies of charged states, and of those with a shallow or localised carrier."]}, "run_times": {"this_property": ["Our DFT code, r²SCAN single point (5 atoms, 128 k-points): 2 s on 4 vCPUs (AMD EPYC).", "Our DFT code, HSE06 single point with band energies (5 atoms, 5×5×5 k-mesh, bands at 1 k-point): 8 s on 16 vCPUs (AMD EPYC).", "Our DFT code, r²SCAN single point with band energies (5 atoms, 256 k-points, bands at 4 k-points): 4 s on 4 vCPUs (AMD EPYC).", "Our DFT code, r²SCAN DFPT Γ-point phonons, permittivity and Born charges with their ground state (5 atoms, 128 k-points, 128-point k-mesh for the density and further k-points of its own for the field's response): 17 s on 4 vCPUs (AMD EPYC).", "pydefect, finite-size charge corrections, 10 runs: 2 to 4 s each on 4 vCPUs (AMD EPYC), summing to 25 s.", "Its runs, timed or not, include those on the perfect crystal, and any on an element, but not those behind its hull of competing phases."]}}